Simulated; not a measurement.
{"property": "how strain changes a hop's barrier", "host": "bixbyite Y2O3", "formula": "Y2O3", "defect": "an interstitial C", "symbol": "C_i", "method": "Plane-wave PAW DFT, in a supercell of 160 sites with one k-point away from Γ, Gaussian smearing of 0.01 eV and no symmetry, at 0 K and without vibrations, dispersion or spin–orbit coupling. The starts are the lowest form and the highest saddle of the lowest path for long-range travel that a search with elastic bands had found in r²SCAN, without strain and with an older build. r²SCAN relaxed the atoms to 0.005 eV/Å without strain, and to 0.01 at each strain of the series. The saddle, to twice those forces, came from a minimum-mode search that tested its curvature and order once but not its ends, and was mostly followed by relaxations across that mode and our own Newton steps along it. HSE06 and PBEsol each moved the atoms again, without strain. Each method has its own lattice and elastic constants, and its cutoff's middle is 570 eV in r²SCAN, 510 eV in HSE06 and 510 eV in PBEsol. Each relaxed cell was searched for lower electronic states. A strained one starts from the unstrained structure and magnetic order, so another form may come lower under strain. Dipoles come from the stress less the perfect supercell's, averaged over the defect's own symmetry. Charged formation energies have Kumagai and Oba's correction, with r²SCAN's static permittivity and its slope in the strain. Their dipoles take the band edge's own slope, in place of the program's estimated offset. A barrier is a plain difference of energies.", "known_error": "This kind missed its check against measurements. The main methods missed five measured migration volumes, all small, by 93% of their mean size on average. Only one was in a host with a gap, germanium, where r²SCAN has the right sign but over twice the size. No saddle's anisotropy was checked. A migration volume can depend on the supercell's size, mostly in oxides and Ge. In r²SCAN a larger supercell changed 13 of 77 migration volumes by over 10% and 0.5 Å³, with a median of 19% among those. Ten of them were among the 32 in oxides, and two among the five in Ge.", "definitions": "Strain and stress are positive in tension. The conventional cell's a lies along x and its b in the plane of x and y, and tensors are listed as xx, yy, zz, yz, xz and xy. The elastic dipole is minus the formation energy's slope in the strain, with the atoms' chemical potentials fixed. The relaxation volume is that energy's slope in the pressure, where 1 Å³ is 6.24 meV/GPa. It's the crystal's change of volume at a fixed number of sites. An atom's listed neighbours are only its nearest, and may leave out bonds that are over about a tenth longer. A charged defect's values depend on where its electrons go, and have the Fermi level tied to the valence band's top unless they name the conduction band. Where a strain splits either edge, dipoles and slopes take its mean. The barrier is the saddle's energy over the lowest form's, which needn't lie beside it, and leaves out the defect's formation. The migration dipole is the saddle's less the mean over the lowest form's orientations, and a positive migration volume means that pressure raises the barrier. Under biaxial strain the crystal is a film on the named plane with a free face, and under uniaxial stress a bar along the named direction with free sides, both by linear elasticity. Slopes are for the printed orientation under each equivalent plane or direction. The series takes at each sign the one that lowers the energy most, as if the defect could turn, and does so for the form and the saddle separately, so it gives the easiest copy of this hop, which needn't be enough for long-range travel. The barrier's slopes hold only while a strain splits the lowest form's orientations by less than kT.", "notes": ["Another saddle on the path lay within 0.15 eV of this one, and could become the highest under strain.", "This charge needn't be the stable one at a given Fermi level.", "In r²SCAN the correction for the charge's images gives +5 Å³ of the relaxation volume of the lowest form, which is less sure for that.", "In r²SCAN the correction for the charge's images gives +5 Å³ of the relaxation volume of the saddle, which is less sure for that."], "host_crystal": {"space_group": "Ia-3", "a_b_c_Å": {"r²SCAN": [10.609, 10.609, 10.609], "HSE06": [10.587, 10.587, 10.587], "PBEsol": [10.544, 10.544, 10.544]}, "volume_per_atom_Å3": {"r²SCAN": 14.93, "HSE06": 14.83, "PBEsol": 14.65}, "bulk_modulus_GPa": {"r²SCAN": 149, "HSE06": 149, "PBEsol": 149}, "elastic_constants_in_r²SCAN_GPa": {"C11": 223, "C12": 112, "C44": 75}, "band_gap_eV": {"r²SCAN": 4.67, "HSE06": 5.69, "PBEsol": 4.12}, "gap_under_pressure_meV_per_GPa": {"r²SCAN": 27.2, "HSE06": 28.9, "PBEsol": 25.6}}, "lowest_form": {"charge": 4, "net_spin_μB": 0, "structure_in_r²SCAN": {"point_group_within_0.1_Å": "1", "in_words": "One C lies between the sites, with 3 O at 1.27 to 1.29 Å. The host's other largest moves are O by 1.03 Å, O by 0.52 Å, O by 0.44 Å and Y by 0.43 Å.", "nearest_atoms_Å": ["C 0.00 0.00 0.00", "O 0.64 -0.93 0.59", "O 0.45 0.51 -1.10", "O -1.06 0.51 0.54", "Y -0.54 -0.87 2.63"]}, "Bader_charges_and_volumes_in_r²SCAN": "C +2.32 e and 3.0 Å³; the perfect host's O -1.47 e and 16.2 Å³; the perfect host's Y +2.21 e and 12.9 Å³", "elastic_dipole_eV": {"r²SCAN": [16.3, 17.0, 15.9, -1.4, -1.4, -2.9], "HSE06": [16.8, 17.4, 16.4, -1.6, -1.6, -2.8], "PBEsol": [16.3, 17.3, 16.1, -1.5, -1.5, -2.8]}, "relaxation_volume_Å3": {"r²SCAN": 17.7, "HSE06": 18.1, "PBEsol": 17.8}, "relaxation_volume_with_the_Fermi_level_at_the_conduction_band_Å3": {"r²SCAN": 35.1, "HSE06": 36.7, "PBEsol": 34.2}}, "saddle": {"charge": 4, "net_spin_μB": 0, "structure_in_r²SCAN": {"point_group_within_0.1_Å": "1", "in_words": "One C lies between the sites, with 3 O at 1.31 to 1.37 Å. One O lies between the sites, with 1 C at 1.31 Å and 2 Y at 2.26 to 2.32 Å. One Y has 6 O at 2.15 to 2.46 Å and 1 C at 2.52 Å, and lies 0.77 Å from a site of Y, which in the perfect crystal has 6 neighbours at a mean 2.28 Å. A site of O, which in the perfect crystal has 4 neighbours at a mean 2.28 Å, is empty, with 4 Y at 2.48 to 2.54 Å from its middle. The host's other largest moves are O by 0.80 Å, O by 0.70 Å and O by 0.51 Å.", "nearest_atoms_Å": ["O 0.73 0.70 -0.50", "Y -1.11 -1.24 2.23", "C 0.03 -0.02 0.33", "O 0.35 -1.33 0.35", "O -1.30 0.30 0.32", "O 0.47 0.40 2.08", "O 0.40 -2.33 3.29", "O -2.29 0.28 3.21", "O -2.17 -2.40 0.69", "Y -0.70 2.42 -0.80", "Y 2.23 -0.93 -1.20", "Y -0.74 -0.95 -3.68", "Y 1.73 1.91 -3.62"]}, "Bader_charges_and_volumes_in_r²SCAN": "C +2.08 e and 2.8 Å³; O -1.35 e and 13.5 Å³; Y +2.18 e and 13.1 Å³", "elastic_dipole_eV": {"r²SCAN": [15.3, 16.0, 8.9, -2.2, -4.4, -1.6], "HSE06": [16.3, 17.2, 9.8, -2.3, -4.7, -1.6], "PBEsol": [15.2, 16.1, 9.0, -2.3, -4.2, -1.6]}, "relaxation_volume_Å3": {"r²SCAN": 14.4, "HSE06": 15.5, "PBEsol": 14.5}, "relaxation_volume_with_the_Fermi_level_at_the_conduction_band_Å3": {"r²SCAN": 31.8, "HSE06": 34.1, "PBEsol": 30.9}}, "hop": {"largest_moves_between_its_ends": "O by (0.1, 0.2, 1.2) Å, O by (-0.5, -0.2, -0.9) Å and C by (-0.4, -0.1, -0.9) Å", "barrier_eV": {"r²SCAN": 2.05, "HSE06": 2.09, "PBEsol": 1.83}, "migration_dipole_eV": {"r²SCAN": [-1.0, -0.4, -7.5, -2.2, -4.4, -1.6], "HSE06": [-0.5, 0.4, -7.0, -2.3, -4.7, -1.6], "PBEsol": [-1.2, -0.4, -7.4, -2.3, -4.2, -1.6]}, "migration_volume_Å3": {"r²SCAN": -3.2, "HSE06": -2.5, "PBEsol": -3.3}, "slopes_of_the_barrier": {"meV_per_%_of_biaxial_strain": {"(0 0 1)": {"r²SCAN": -61, "HSE06": -68, "PBEsol": -59}, "(0 1 0)": {"r²SCAN": 81, "HSE06": 79, "PBEsol": 82}, "(1 0 0)": {"r²SCAN": 68, "HSE06": 61, "PBEsol": 66}}, "meV_per_%_of_strain_under_uniaxial_stress": {"[1 1 0]": {"r²SCAN": -5, "HSE06": -8, "PBEsol": -4}, "[1 -1 0]": {"r²SCAN": -44, "HSE06": -46, "PBEsol": -43}, "[1 0 -1]": {"r²SCAN": -20, "HSE06": -25, "PBEsol": -17}, "[1 0 1]": {"r²SCAN": 86, "HSE06": 89, "PBEsol": 84}, "[0 1 -1]": {"r²SCAN": 1, "HSE06": -3, "PBEsol": -1}, "[0 1 1]": {"r²SCAN": 54, "HSE06": 52, "PBEsol": 53}}}, "classical_rates_with_an_assumed_prefactor_of_1e13_per_s": {"at_400_°C": {"log10_of_hops_per_s": {"r²SCAN": -2.4, "HSE06": -2.7, "PBEsol": -0.7}, "factor_at_1_GPa_of_pressure": {"r²SCAN": 1.4, "HSE06": 1.3, "PBEsol": 1.4}, "range_of_the_methods_in_decades": 2.0}}}, "agreement_of_the_methods": "Each of the defect's volumes and slopes has 3 methods. Of the 13 that aren't close to zero, they agree on every sign, and their range is a median 7% of the largest size.", "series_in_r²SCAN": {"hydrostatic_pressure": {"volume_change_%": [-1.5, 0.0, 1.5], "pressure_GPa": [2.31, 0.0, -2.16], "lowest_form": {"mean_distance_from_C_to_its_3_nearest_O_Å": [1.286, 1.286, 1.287]}, "saddle": {"mean_distance_from_C_to_its_3_nearest_O_Å": [1.341, 1.342, 1.343]}, "barrier_eV": [1.998, 2.051, 2.088]}, "biaxial_strain_on_(0 0 1)_unless_another_is_named": {"strain_%": [-2.0, -1.0, 0.0, 1.0, 2.0], "stress_GPa": [-4.7, -2.29, 0.0, 2.16, 4.2], "volume_change_per_unit_strain": 0.99, "lowest_form": {"plane": ["(0 1 0)", "(0 1 0)", null, "(0 0 1)", "(0 0 1)"], "mean_distance_from_C_to_its_3_nearest_O_Å": [1.285, 1.286, 1.286, 1.287, 1.287]}, "saddle": {"plane": ["(0 1 0)", "(0 1 0)", null, "(0 0 1)", "(0 0 1)"], "mean_distance_from_C_to_its_3_nearest_O_Å": [1.341, 1.342, 1.342, 1.343, 1.344]}, "barrier_eV": [1.884, 1.975, 2.051, 1.988, 1.904]}, "uniaxial_stress_along_[1 1 0]_unless_another_is_named": {"strain_%": [-1.0, 0.0, 1.0], "stress_GPa": [-1.81, 0.0, 1.76], "volume_change_per_unit_strain": 0.4, "lowest_form": {"direction": ["[1 1 0]", null, "[1 -1 0]"], "mean_distance_from_C_to_its_3_nearest_O_Å": [1.286, 1.286, 1.286]}, "saddle": {"direction": ["[1 0 1]", null, "[1 -1 0]"], "mean_distance_from_C_to_its_3_nearest_O_Å": [1.342, 1.342, 1.343]}, "barrier_eV": [1.993, 2.051, 2.043]}}, "run_times": ["r²SCAN relaxation and search for lower states of the perfect supercell, in the DFT code (160 atoms): 117 s on 16 vCPUs (AMD EPYC).", "r²SCAN relaxation and search for lower states, in the DFT code (161 atoms): 196 s on 16 vCPUs (Intel Xeon).", "r²SCAN relaxations and searches for lower states under strain of the perfect supercell, in the DFT code, 6 runs (160 atoms): 205 to 550 s each on 16 vCPUs (AMD EPYC).", "r²SCAN relaxations and searches for lower states under strain, in the DFT code (161 atoms): 1,019 s on 16 vCPUs (AMD EPYC).", "r²SCAN saddle search and search for lower states, in the DFT code (161 atoms): 830 s on 16 vCPUs (Intel Xeon).", "r²SCAN saddle searches and searches for lower states under strain, in the DFT code (161 atoms): 1,214 s on 16 vCPUs (AMD EPYC).", "HSE06 relaxation and search for lower states of the perfect supercell, in the DFT code (160 atoms): 39 s on one H200.", "HSE06 relaxation and search for lower states, in the DFT code (161 atoms): 35 s on one H200.", "HSE06 saddle search and search for lower states, in the DFT code (161 atoms): 64 s on one H200.", "PBEsol relaxation and search for lower states of the perfect supercell, in the DFT code (160 atoms): 136 s on 8 vCPUs (AMD EPYC).", "PBEsol relaxation and search for lower states, in the DFT code (161 atoms): 136 s on 8 vCPUs (AMD EPYC).", "PBEsol saddle search and search for lower states, in the DFT code (161 atoms): 183 s on 8 vCPUs (AMD EPYC)."]}